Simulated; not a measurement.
{"formula": "Y3Cu2Ag4", "space_group": "C2/m", "property": "optical response and colour of a metal", "method": {"name": "r²SCAN", "program": "dft", "known_error": "In our tests on 21 metals, its reflectance near 633 nm missed the measured one by 4 percentage points in the median, but by 19 to 28 in copper, TiN and AuAl₂, and in an earlier test by 38 in VN."}, "notes": ["The spectrum is that of independent particles, without local fields or spin–orbit coupling. The free electrons' damping isn't calculated, but taken as 0.1 eV. The transitions between bands are smeared by 0.1 eV, and their lifetimes, which would smooth peaks and dips, are left out.", "A reflectance is a flat surface's at normal incidence, and the colour is that of its mirror reflection in daylight. They and ε are means over polarisations. The film is free-standing and has that mean ε, and the sunlight is AM1.5G. The sphere is far smaller than the wavelength, and a value for a range is a mean over photon energy. The dip is the lowest clear local minimum from 390 to 750 nm, and its place is only rough.", "r²SCAN puts the filled d bands of Cu and Ag too high, so any transitions from them begin too low, in a true metal by some tenths of an eV.", "The lowest plasmon is taken as the first energy at which ε₁ rises through zero with an ε₂ under 2, or under 5 if that zero is sharp. The strongest peak of energy loss can lie far higher. Over 8 eV ε₁ often grazes zero, so the plasmon can be many eV wide, and another zero could have counted. Its energy hasn't been tested against measurement."], "structure": {"cell": {"a": 10.584, "b": 4.44, "c": 8.793, "beta": 115.75}, "sites": [["Y", "2a", 0, 0, 0], ["Y", "4i", 0.3201, 0, 0.3556], ["Cu", "4i", 0.4111, 0, 0.739], ["Ag", "4i", 0.03, 0, 0.3633], ["Ag", "4i", 0.2778, 0, 0.9291]], "relaxed_in": "r²SCAN", "starting_structure": "a calculated one from the Alexandria database"}, "values": {"unscreened_plasma_energy_of_free_electrons_eV": 4.44, "least_unscreened_plasma_energy_over_polarisations_eV": 3.15, "polarisation_of_plasmon_and_onset": "in the direction in which the crystal conducts best", "lowest_plasmon_eV": 11.04, "interband_onset_eV": null, "reflectance_percent": {"450 nm": 41, "550 nm": 67, "633 nm": 74, "650 nm": 74}, "permittivity_at_633_nm": {"ε1": -12, "ε2": 10}, "dip_in_reflectance": {"wavelength_nm": 440, "reflectance_percent": 40}, "interband_ε2": {"0.5 eV": 87, "0.75 eV": 57, "1 eV": 44, "1.25 eV": 28, "1.5 eV": 18, "2 eV": 9.1, "3 eV": 7.2, "5 eV": 4.3}, "plasmonic_quality_−ε1/ε2_at_633_nm": 1.2, "colour_CIELAB": {"L*": 85, "a*": -2, "b*": 22, "C*": 22}, "sunlight_absorbed_by_an_opaque_piece_percent": 30, "daylight_through_a_10_nm_film_percent": 44, "width_of_hyperbolic_range_eV": 0.0, "absorption_of_a_small_sphere_in_water_um2_per_um3": {"400 to 700 nm": 32, "700 to 1350 nm": 3.7}, "mean_interband_ε2_from_800_to_2500_nm": 43}, "ground_state": {"method": "r²SCAN", "program": "dft", "energy_above_hull_meV_per_atom": 65, "magnetic_order": "none"}, "notes_on_the_results": {"notes": ["The free electrons' plasma energy is 4.44 eV (5.2 along b, 4.7 at 17° from c and 3.1 at 43° from a). The plasmon is given for light polarised in the direction in which the crystal conducts best. That polarisation's ε₁ first rises through zero at 4.72 eV, but with an ε₂ of 3.7 that is too damped to count as a plasmon. With such a loss a zero counts only if its width is under a fifth of its energy, and this one's width is 1.77 eV. The lowest zero that is sharp, or has little loss, is the plasmon at 11.04 eV.", "Up to 8 eV, the mean ε₂ of the transitions between bands has local peaks of 7.3 at 3.2 eV and 6.0 at 5.4 eV. For light polarised in the direction in which the crystal conducts best, the ε₂ of the transitions between bands is already over 1 at 0.3 eV, the lowest energy that is looked at, so no onset is given. A clear window, in which it stays under 1 just above the plasmon, is looked for only where the plasmon lies under 5 eV.", "At 633 nm, depending on the polarisation, the reflectance runs from 68 to 77%, a contrast of 10 points by the unrounded values.", "Between 0.5 and 5 eV, a small sphere of it in water absorbs with its most prominent peak at 4.24 eV, where its cross-section for each volume is 87 μm² per μm³ and ε is −1.5 + 3.7i for the polarisation that absorbs most. The sphere's plasmon needs ε₁ near −3.5 and a small ε₂.", "From 4.50 eV to 5.56 eV, ε₁ is negative for one polarisation and positive for another, and that is the widest of several such stretches. But to count as hyperbolic it has to be larger in size than ε₂ in both, and no such range is 0.05 eV wide. Within that stretch it comes nearest at 4.65 eV, where ε is −1.0 + 4.6i at 52° from a and 0.76 + 3.4i at 27° from c."]}, "run_times": {"this_property": ["r²SCAN single point with independent-particle optics (9 atoms, 375 k-points, 144 bands, k·p interpolation between the k-points): 59 s on 16 vCPUs (AMD EPYC)."]}}